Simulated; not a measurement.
{"formula": "NiV3S6", "space_group": "P-1", "property": "phonon-limited electrical resistivity", "method": {"name": "An attempt at harmonic phonons and their coupling to each spin's electrons by linear response in PBEsol, without spin–orbit coupling", "program": "dft", "known_error": "It leaves out magnons and disorder of the spins, and in our tests it gave 0.24 to 0.79 times the measured resistivities of seven magnets that are ordered at 300 K, and Fe's current a polarisation of 21%, against 77% measured in a film (arXiv:2412.20531)."}, "notes": ["It's in PBEsol since we don't run r²SCAN's linear response on magnets.", "The remaining notes are on the crystal's structure and ground state.", "Without a U, r²SCAN can turn an insulating sulfide or selenide with moments into a metal, as r²SCAN did GaV₄S₈ in our tests, though most such metals had no gap in HSE06 either.", "r²SCAN can give a metal moments that are too large, or that the real one lacks, and can choose the wrong order."], "caution": "Some of these results are doubtful; see the notes after them.", "values": {"resistivity_300K_microohm_cm": null}, "structure": {"cell": {"a": 5.797, "b": 5.869, "c": 6.48, "alpha": 90.57, "beta": 115.53, "gamma": 119.19}, "sites": [["Ni", "1a", 0, 0, 0], ["V", "1g", 0, 0.5, 0.5], ["V", "2i", 0.3727, 0.1993, 0.5261], ["S", "2i", 0.1487, 0.9117, 0.7351], ["S", "2i", 0.164, 0.7558, 0.2517], ["S", "2i", 0.4985, 0.4074, 0.2431]], "relaxed_in": "r²SCAN", "starting_structure": "a calculated one from the Materials Project"}, "ground_state": {"method": "r²SCAN", "program": "dft", "energy_above_hull_meV_per_atom": 36, "magnetic_order": "ferrimagnetic"}, "notes_on_the_results": {"notes": ["No value is given. PBEsol loses or turns 91% of its moments, so the response would be of another state than the ground state's. Either state may be the real one.", "Its moments change by 50% with the smearing and k-points of the linear response, so they are too fragile for it.", "The run wasn't on the structure given, but on the one to which it relaxes again in PBEsol.", "The remaining notes are on the crystal's structure and ground state.", "The crystal's relaxation began in space group R-3 with 10 atoms in the primitive cell, and didn't keep that symmetry.", "Against the structure on which the magnetic orders were first compared, the lowest one's relaxation strains the crystal by up to 2.7% and shifts atoms by up to 0.14 Å."]}, "run_times": {"this_property": ["PBEsol single point (20 atoms, 32 k-points, spin-polarised): 13 s on 4 vCPUs (AMD EPYC).", "PBEsol single point (20 atoms, 320 k-points, spin-polarised): 68 s on 16 vCPUs (Intel Xeon).", "PBEsol relaxation (20 atoms, 140 k-points, spin-polarised, 9 steps): 45 s on 16 vCPUs (AMD EPYC).", "PBEsol DFPT electron–phonon coupling with its ground state and Boltzmann resistivity, stopped early after an imaginary phonon (20 atoms, 108 k-points, 4-point q-mesh, spin-polarised): 7.4 min on 60 vCPUs (AMD EPYC).", "Together these used 7.9 vCPU-hours."]}}